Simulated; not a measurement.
{"formula": "Cs4KCd3F12", "space_group": "Im-3m", "property": "plasma frequency and Fermi velocity", "method": {"name": "r²SCAN", "program": "The DFT code and BoltzTraP2 26.3.1", "known_error": "In our tests on 28 metals, its plasma frequencies missed the measured ones by 13% in the median and were mostly too high, most of all in the magnets Fe and FeSn, at 1.7 and 2.6 times the measured."}, "notes": ["BoltzTraP2 interpolated the bands from 946 irreducible k-points. The sums over the Fermi surface are at 300 K, without spin–orbit coupling. The plasma frequency is Drude's, unscreened. All electrons are taken to have one mean free path λ, which isn't calculated. Correlations that make electrons heavier are left out.", "These are the figures of the magnetic order that is given, and can change much with that order.", "The remaining notes are on the crystal's structure and ground state.", "Without a U, r²SCAN can turn an insulating oxide or halide with moments into a metal.", "r²SCAN can give a metal moments that are too large, or that the real one lacks, and can choose the wrong order."], "caution": "The crystal's structure or ground state is in some doubt; see the notes after the results.", "structure": {"cell": {"a": 9.111}, "sites": [["Cs", "8c", 0.25, 0.25, 0.25], ["K", "2a", 0, 0, 0], ["Cd", "6b", 0, 0.5, 0.5], ["F", "12d", 0.25, 0, 0.5], ["F", "12e", 0.2715, 0, 0]], "relaxed_in": "r²SCAN", "starting_structure": "a calculated one from the Alexandria database"}, "values": {"plasma_frequency_eV": 0.75, "rms_fermi_velocity_1e5_m_per_s": 1.14, "resistivity_times_mean_free_path_1e-16_ohm_m2": 109, "spin_polarisation_of_current_percent": -100}, "ground_state": {"method": "r²SCAN", "program": "dft", "energy_above_hull_meV_per_atom": 0, "magnetic_order": "ferromagnetic", "kind_of_order_is_decided_in_this_method": false}, "notes_on_the_results": {"notes": ["The mean plasma frequency is 0.01 eV for the majority spin and 0.75 eV for the minority spin, which add in squares. In these sums the two spins have 0.00 and 0.32 states per eV and atom. With one relaxation time, the current's spin polarisation is 100%, in favour of the minority spin.", "The remaining notes are on the crystal's structure and ground state.", "The ground state's Fermi level lies about 0.2 eV below a gap of about 5.0 eV, with 1 hole between them for every 20 atoms. A functional without exact exchange, or a high symmetry, can spread out a carrier that the real crystal traps."]}, "run_times": {"this_property": ["r²SCAN single point with band energies, 12 runs (20 atoms, 7×7×7 k-mesh, spin-polarised): from 14 s (bands at 16 k-points) to 2.1 min (bands at 320 k-points) on 16 vCPUs, summing to 12 min.", "BoltzTraP2, band interpolation and Boltzmann transport, 6 runs (20 atoms, 6 bands): from 4 s (161 irreducible k-points) to 22 s (946 irreducible k-points) on 4 vCPUs (AMD EPYC), summing to 49 s.", "Together these used 3.4 vCPU-hours."]}}